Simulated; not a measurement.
{"material": "amorphous SiO₂/largely crystalline HfO₂ with an oxide layer of 50% Al and 50% Dy", "family": "dipole layers between amorphous silica and largely crystalline hafnia", "design": {"dopant": "Al", "codopant": "Dy", "share": 50}, "added_cations_1e14_per_cm2": {"Al": 3.63, "Dy": 3.63}, "method": "Learned potentials made this structure. NEP89 quenched the two films, and PET-MAD relaxed them, and then, with every mass set to 25 u, melted the middle of the stack at 5000 K, held it at 3200 K for 4.5 ps, cooled it to 1400 K in 9 ps and then to 100 K, and relaxed it. r²SCAN in our DFT code at 500 eV (PAW, Γ point, dipole correction) then relaxed it for up to 12 steps, towards 0.12 eV/Å. Atoms tagged 0 stayed where the potentials put them, and those tagged 2 moved as one body. The undoped stacks' and crystalline oxides' values were calculated beforehand in our DFT code, with the same PAW files. A threshold shift is the vacuum step of a blank, which is the same stack with a layer of HfO₂, less this stack's. The learned potential is poor for open 4f shells, so it melted Y in place of Dy, and only the DFT relaxation tells the two apart. There Dy is trivalent, with its 4f electrons held in the core, so their levels are left out of the gap.", "check_against_measurements": "This method missed its check: for six elements, differences between mean shifts were 0.32 V off, where 0.25 was allowed and predicting no change gives 0.44. That supports a large change's direction, and not its size. The other quantities are unchecked. Measured with Al alone, in other stacks: +40 mV for each 10¹⁴/cm² (Suarez-Segovia et al., IEEE Electron Device Letters), and +0.12 V for 0.56 nm of its oxide (Zheng et al., IEEE Transactions on Electron Devices, 2022). Measured with Dy alone, in other stacks: about −0.25 V from a 1 nm cap, of which an unknown share reached the interface (Van Elshocht et al., Journal of Vacuum Science and Technology B 27, 209, 2009).", "limits": "There is no silicon channel, gate metal or fixed charge, and the layer was put at the interface by hand. The potentials have no explicit long-range electrostatics. PET-MAD's energies favour large dipoles more than r²SCAN's do, so it probably exaggerates differences between layers. The slab's free faces can set its gap. The melt's height is fixed by an assumed volume for each oxide, which the added thickness mostly repeats.", "note": "This is one small glass. Its step scatters from glass to glass by 0.6 to 1.2 V, depending on the layer, so only the mean of many is a prediction. A state's shares are as our DFT code divides it among the atoms, and another division would give other shares.", "caution": "Some of these results are doubtful; see the notes after them.", "zero_of_the_shifts": "The blank only adds HfO₂ to HfO₂, which should shift nothing, yet its vacuum step lies 0.26 ± 0.05 V from that of the stack with no layer, for an unknown cause. So the zero of these shifts is unsure by about that much, and those from the blank were mostly more negative than the measured ones. This layer's mean shift is negative from the blank and positive from the stack with no layer, so the calculation doesn't show which way it moves a threshold.", "threshold_shift_of_all_cells_V": {"mean": -0.203, "standard_error": 0.077, "cells": 127, "mean_from_the_stack_with_no_layer": 0.067}, "r2SCAN": {"vacuum_step_hafnia_less_silica_eV": 0.543, "slab_gap_eV": 1.678, "highest_filled_state_shares": {"O": 0.95, "Si": 0.0, "Hf": 0.04, "Al": 0.01, "Dy": 0.0}, "lowest_empty_state_shares": {"O": 0.51, "Si": 0.49, "Hf": 0.0, "Al": 0.0, "Dy": 0.0}, "threshold_shift_V": -2.542, "largest_force_left_eV_per_angstrom": 0.106, "dopants": {"Al": {"effective_coordination_number": 4.17, "oxygen_bond_angstrom": 1.78, "share_of_its_oxygens_on_Si": 0.33, "share_of_its_oxygens_on_Hf": 0.6}, "Dy": {"effective_coordination_number": 5.53, "oxygen_bond_angstrom": 2.304, "share_of_its_oxygens_on_Si": 0.24, "share_of_its_oxygens_on_Hf": 0.71}}, "Si_O_Si_bridges": 42, "oxygens_on_one_Si": 11, "O_O_bonds": 0}, "HSE06_on_that_structure": {"vacuum_step_hafnia_less_silica_eV": 0.486, "slab_gap_eV": 2.715}, "structure_from_the_learned_potentials": {"cell_angstrom": [10.5, 10.5, 29.0], "elements": "O O O O Si O O Si O O O Si O O Si O O Si O O O O O O O O O O Si O Si O Si O O Si O Si O O O O Si O Si O O Si O O Si Si Si O O Si O O O O O Si Si O Si Si O Si Si Si O O O O O O O O O O O Hf Hf O Hf Hf O O O O O O O O O O O O O Hf O Hf O Hf O O O Hf O O O O Hf O O O O O Hf O Hf O Hf Hf Hf Hf Hf Hf Hf Hf O O O Hf Hf O O Hf O O O Hf O Hf O O Al O Dy Al Dy O Al O O Al O O O Dy O O O Dy", "tags": "10111101010011110011001101001001100010001001010101010111000000010100100111211111222121211122212122222212121112221111221211211111212212222222111211111111111111111111", "positions_angstrom": [[0.989, 2.045, 9.885], [8.316, 8.392, 5.578], [2.599, 4.19, 11.719], [0.085, 9.698, 12.694], [1.863, 5.126, 12.854], [0.422, 5.509, 12.237], [6.318, 6.711, 5.4], [4.078, 4.078, 11.113], [1.421, 1.264, 5.653], [6.464, 0.864, 10.724], [6.534, 1.057, 6.078], [5.37, 5.598, 6.091], [4.104, 10.3, 10.34], [4.136, 5.233, 9.866], [5.569, 3.938, 13.831], [10.493, 2.455, 12.313], [9.181, 1.003, 5.72], [1.27, 0.757, 8.95], [7.871, 10.057, 12.517], [9.076, 1.071, 10.567], [0.269, 9.429, 5.854], [5.67, 9.144, 5.886], [9.045, 7.386, 12.473], [3.804, 7.964, 8.881], [2.613, 5.385, 7.694], [2.801, 6.391, 13.248], [7.86, 4.992, 8.256], [8.038, 2.604, 7.436], [3.538, 10.13, 13.307], [3.978, 0.631, 5.854], [2.709, 4.539, 6.31], [9.332, 6.2, 10.154], [4.271, 9.483, 9.022], [3.137, 3.019, 6.607], [5.168, 0.045, 8.152], [8.206, 8.943, 8.478], [1.274, 9.996, 9.976], [0.126, 0.5, 6.237], [1.202, 4.577, 5.718], [2.591, 0.856, 8.024], [1.729, 4.283, 14.242], [9.595, 8.329, 7.9], [6.825, 8.054, 6.161], [5.3, 0.034, 15.942], [2.78, 1.459, 6.522], [4.392, 2.545, 10.587], [8.992, 4.563, 5.916], [10.098, 6.711, 11.506], [10.44, 6.802, 5.926], [4.8, 0.148, 20.01], [10.389, 5.257, 6.399], [1.099, 9.284, 11.487], [3.793, 6.082, 8.535], [0.782, 7.761, 11.044], [9.413, 3.622, 10.018], [7.883, 0.069, 11.015], [3.939, 5.173, 5.422], [8.042, 10.459, 7.913], [7.034, 8.044, 7.79], [0.086, 0.824, 7.849], [4.993, 6.322, 7.492], [9.786, 8.22, 6.284], [7.77, 4.099, 6.906], [7.987, 9.195, 10.051], [9.235, 4.966, 9.125], [4.92, 1.071, 11.082], [6.305, 4.276, 6.248], [5.329, 0.082, 6.529], [10.106, 2.341, 10.771], [7.97, 1.132, 6.801], [10.423, 5.112, 8.033], [2.521, 9.504, 12.225], [2.469, 2.81, 16.503], [1.789, 3.429, 19.359], [5.723, 7.14, 23.546], [7.283, 5.533, 17.843], [2.121, 5.386, 17.692], [9.772, 2.035, 18.095], [9.939, 7.078, 19.909], [4.358, 6.767, 19.89], [8.486, 1.889, 21.784], [1.766, 8.886, 23.173], [4.352, 0.137, 22.073], [7.799, 5.523, 15.5], [9.6, 3.639, 22.073], [6.032, 5.568, 19.505], [5.764, 5.384, 21.59], [9.802, 3.865, 19.956], [4.676, 2.75, 14.477], [4.707, 2.207, 17.711], [8.165, 7.135, 23.599], [2.913, 0.136, 23.597], [3.237, 5.387, 21.785], [4.484, 0.76, 12.596], [0.472, 7.139, 23.545], [7.102, 3.511, 13.86], [5.723, 3.636, 23.548], [0.515, 8.885, 21.588], [2.914, 3.636, 23.6], [1.765, 5.386, 23.172], [8.164, 0.136, 23.597], [7.018, 8.886, 23.174], [10.001, 5.175, 17.702], [1.766, 1.884, 23.173], [1.83, 7.445, 19.148], [0.514, 5.387, 21.586], [2.942, 7.652, 16.092], [0.474, 8.993, 19.397], [2.717, 0.419, 14.523], [3.236, 1.888, 21.784], [8.488, 8.886, 21.784], [8.485, 5.388, 21.783], [3.463, 7.13, 18.104], [4.503, 3.677, 19.896], [0.279, 6.75, 15.636], [4.757, 5.404, 17.64], [8.164, 3.638, 23.6], [5.764, 1.878, 21.591], [3.339, 3.729, 18.147], [0.513, 1.878, 21.589], [4.056, 1.557, 15.847], [9.791, 0.088, 20.007], [7.016, 1.885, 23.175], [0.838, 4.969, 16.016], [4.076, 7.111, 14.594], [0.609, 5.475, 19.436], [0.622, 1.708, 19.493], [8.548, 3.734, 18.222], [4.351, 3.638, 22.077], [5.759, 1.881, 19.469], [2.914, 7.136, 23.598], [5.764, 8.884, 21.59], [9.948, 3.671, 15.277], [9.602, 0.138, 22.071], [7.016, 5.386, 23.175], [3.236, 8.887, 21.783], [0.473, 3.638, 23.542], [4.352, 7.138, 22.074], [5.724, 0.138, 23.546], [0.472, 0.137, 23.545], [4.811, 8.702, 18.065], [6.254, 9.181, 19.439], [7.14, 0.534, 18.944], [9.602, 7.137, 22.071], [7.771, 2.786, 16.599], [9.064, 8.746, 14.976], [5.793, 9.018, 16.594], [6.925, 7.327, 19.728], [0.712, 2.098, 14.283], [9.003, 8.946, 13.228], [8.68, 0.428, 17.06], [10.197, 8.955, 17.518], [8.185, 3.83, 15.184], [5.139, 4.38, 12.296], [10.364, 0.592, 15.566], [6.196, 5.698, 16.331], [7.039, 3.56, 19.506], [5.174, 5.235, 14.811], [1.65, 0.107, 18.99], [8.759, 7.207, 16.68], [4.399, 8.874, 13.821], [5.77, 7.41, 15.867], [7.365, 9.002, 17.4], [0.686, 9.086, 15.519]]}, "structure_after_r2SCAN": {"cell_angstrom": [10.5, 10.5, 29.0], "elements": "O O O O Si O O Si O O O Si O O Si O O Si O O O O O O O O O O Si O Si O Si O O Si O Si O O O O Si O Si O O Si O O Si Si Si O O Si O O O O O Si Si O Si Si O Si Si Si O O O O O O O O O O O Hf Hf O Hf Hf O O O O O O O O O O O O O Hf O Hf O Hf O O O Hf O O O O Hf O O O O O Hf O Hf O Hf Hf Hf Hf Hf Hf Hf Hf O O O Hf Hf O O Hf O O O Hf O Hf O O Al O Dy Al Dy O Al O O Al O O O Dy O O O Dy", "tags": "10111101010011110011001101001001100010001001010101010111000000010100100111211111222121211122212122222212121112221111221211211111212212222222111211111111111111111111", "positions_angstrom": [[1.002, 2.057, 9.857], [8.316, 8.392, 5.578], [2.648, 4.104, 11.592], [0.025, 9.702, 12.608], [2.043, 5.291, 12.565], [0.525, 5.578, 12.074], [6.318, 6.711, 5.4], [4.108, 4.003, 10.934], [1.421, 1.264, 5.653], [6.473, 0.926, 10.587], [6.534, 1.057, 6.078], [5.37, 5.598, 6.091], [4.173, 10.199, 10.334], [4.172, 5.203, 9.789], [5.795, 4.034, 13.492], [10.612, 2.534, 12.289], [9.181, 1.003, 5.72], [1.27, 0.757, 8.95], [7.766, 10.109, 12.433], [9.107, 1.111, 10.572], [0.269, 9.429, 5.854], [5.67, 9.144, 5.886], [9.039, 7.411, 12.435], [3.769, 7.92, 8.856], [2.613, 5.385, 7.694], [3.072, 6.537, 12.6], [7.86, 4.992, 8.256], [8.038, 2.604, 7.436], [3.584, 10.2, 13.158], [3.978, 0.631, 5.854], [2.709, 4.539, 6.31], [9.285, 6.225, 10.12], [4.31, 9.414, 8.999], [3.137, 3.019, 6.607], [5.168, 0.045, 8.152], [8.206, 8.943, 8.478], [1.284, 9.998, 9.938], [0.126, 0.5, 6.237], [1.202, 4.577, 5.718], [2.591, 0.856, 8.024], [2.007, 4.716, 14.082], [9.595, 8.329, 7.9], [6.825, 8.054, 6.161], [5.601, 0.247, 15.492], [2.78, 1.459, 6.522], [4.356, 2.496, 10.315], [8.992, 4.563, 5.916], [10.086, 6.752, 11.445], [10.44, 6.802, 5.926], [4.858, 0.43, 19.542], [10.389, 5.257, 6.399], [1.07, 9.302, 11.436], [3.793, 6.082, 8.535], [0.725, 7.815, 10.931], [9.433, 3.635, 10.01], [7.873, 0.138, 10.95], [3.939, 5.173, 5.422], [8.042, 10.459, 7.913], [7.034, 8.044, 7.79], [0.086, 0.824, 7.849], [4.993, 6.322, 7.492], [9.786, 8.22, 6.284], [7.77, 4.099, 6.906], [8.008, 9.225, 10.039], [9.235, 4.966, 9.125], [4.919, 1.091, 10.93], [6.305, 4.276, 6.248], [5.329, 0.082, 6.529], [10.153, 2.379, 10.783], [7.97, 1.132, 6.801], [10.423, 5.112, 8.033], [2.465, 9.546, 12.2], [2.608, 2.863, 16.093], [1.886, 3.66, 18.899], [5.785, 7.434, 23.091], [7.38, 5.805, 17.438], [2.211, 5.606, 17.286], [9.81, 2.291, 17.652], [10.015, 7.372, 19.446], [4.412, 7.042, 19.419], [8.548, 2.182, 21.328], [1.828, 9.179, 22.717], [4.414, 0.431, 21.618], [7.97, 5.797, 15.116], [9.661, 3.933, 21.618], [6.094, 5.816, 19.065], [5.826, 5.677, 21.135], [9.903, 4.15, 19.495], [4.908, 2.877, 14.174], [4.87, 2.451, 17.3], [8.227, 7.429, 23.143], [2.975, 0.43, 23.142], [3.299, 5.681, 21.329], [4.404, 0.917, 12.434], [0.534, 7.432, 23.089], [7.35, 3.709, 13.444], [5.785, 3.93, 23.092], [0.577, 9.179, 21.132], [2.975, 3.93, 23.145], [1.827, 5.68, 22.717], [8.226, 0.43, 23.141], [7.08, 9.179, 22.718], [10.083, 5.543, 17.298], [1.828, 2.178, 22.717], [1.893, 7.726, 18.618], [0.576, 5.681, 21.131], [3.014, 7.587, 15.556], [0.586, 9.312, 18.969], [2.83, 0.434, 14.43], [3.298, 2.182, 21.328], [8.55, 9.18, 21.328], [8.547, 5.681, 21.327], [3.56, 7.35, 17.634], [4.583, 3.96, 19.436], [0.25, 7.204, 15.21], [4.855, 5.625, 17.184], [8.226, 3.932, 23.145], [5.826, 2.172, 21.135], [3.425, 3.932, 17.697], [0.575, 2.171, 21.133], [4.277, 1.688, 15.533], [9.88, 0.379, 19.56], [7.078, 2.178, 22.719], [0.918, 5.499, 15.648], [4.238, 7.169, 14.127], [0.702, 5.789, 19.021], [0.675, 1.989, 19.037], [8.66, 4.018, 17.79], [4.413, 3.932, 21.621], [5.888, 2.146, 19.057], [2.975, 7.43, 23.142], [5.826, 9.178, 21.135], [10.149, 4.045, 14.963], [9.664, 0.431, 21.616], [7.078, 5.68, 22.719], [3.298, 9.18, 21.328], [0.535, 3.932, 23.087], [4.413, 7.432, 21.618], [5.786, 0.431, 23.091], [0.534, 0.431, 23.089], [4.823, 8.966, 17.527], [6.262, 9.437, 18.977], [7.223, 0.781, 18.526], [9.664, 7.431, 21.616], [7.876, 3.089, 16.154], [8.951, 9.116, 14.842], [5.922, 9.186, 16.122], [6.953, 7.587, 19.289], [0.994, 2.446, 14.275], [8.913, 9.01, 13.117], [8.672, 0.654, 16.607], [10.242, 9.29, 17.138], [8.389, 4.125, 14.779], [5.286, 4.317, 11.964], [10.424, 0.918, 15.232], [6.354, 5.9, 15.912], [7.144, 3.827, 19.062], [5.38, 5.365, 14.394], [1.747, 0.409, 18.542], [8.825, 7.509, 16.498], [4.572, 8.987, 13.482], [5.883, 7.579, 15.429], [7.394, 9.206, 17.08], [0.689, 9.43, 15.114]]}, "notes_on_the_results": {"known_limit": "Where our DFT code holds a lanthanide's 4f shell in the core, it uses pslibrary's PAW files with an added f projector. That projector was set by agreement with VASP, so a repeat in VASP isn't wholly independent. "}, "run_times": ["melt and quench of 2 cells with the learned potential PET-MAD, 64 runs (164 atoms): 2,225 to 6,183 s each on 4 vCPUs (AMD EPYC, Intel Xeon).", "r²SCAN relaxation in our DFT code, 128 runs (164 atoms): 113 to 864 s each on 16 vCPUs (AMD EPYC, Intel Xeon).", "HSE06 single point in our DFT code, 4 runs (164 atoms): 510 to 821 s each on 16 vCPUs (AMD EPYC, Intel Xeon)."]}